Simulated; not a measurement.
{"material": "Pnnm Pd₂B(010) on Pnma GeSe(100)", "family": "metals on semiconductors and insulators", "design": {"substrate": "GeSe", "film": "Pd2B", "fit": 1}, "method": "One abrupt interface between two stoichiometric slabs in vacuum, at 0 K, with the film strained to the substrate. Indices are on the axes of each space group's standard setting. Each crystal was relaxed beforehand in r²SCAN+rVV10 in VASP. The learned potential PET-MAD ranked its faces and endings, and with D3 chose the arrangement, and but for magnetic metals and some other magnets set the film's thinning and inner displacements and each slab's far face, which DFT holds as they are. r²SCAN+rVV10 in our DFT code (PAW, 480 eV, dipole correction) relaxed up to 6 Å on each side of the interface, and the same atoms of each slab alone, for up to three pairs of endings. The values are those of the pair with the highest work of separation less the cost of its two cuts, which is the potential's less what the bare slabs gain in DFT. Band edges are those of the unstrained bulk crystals in HSE06, plus any spin–orbit shift from r²SCAN in VASP, lined up by the atoms' potentials in each slab's middle, and followed to the interface along any field there.", "check_against_measurements": {"summary": "The barriers were compared with published measurements on 249 pairs, whatever face was measured and with a pair's two barriers related by its measured gap, and were 0.45 eV off for electrons and 0.53 for holes (root mean square), with the largest misses on wide gaps. Their differences between two substrates under one metal beat predicting none, though for electrons only narrowly without the gaps of over 5 eV, but those between two metals on one substrate didn't: they were 0.44 eV off against 0.38, though 70% of those measured at 0.2 eV or more had the right sign. The works were compared with those of 62 pairs, mostly from liquid drops on ceramics or glass and then raised by 28% (the median by which the solid metals' calculated surface energies exceed their liquids' measured surface tensions), and were 0.76 J/m² too high on average, most of all on nitrides, SiC and diamond, and their differences were worse than predicting none (1.04 against 0.54 J/m²). The dipole is unchecked. Where two metals' barriers were calculated to differ by 0.65 eV or more, the measured difference was typically a third of that, so a ranking of metals is the calculation's, and may not hold in real contacts. The 25 electron barriers that were calculated at 0.6 eV or less, with 1.5 eV or more for holes, were 0.5 eV too low on average. About a fifth of the library was added after this comparison: most of its magnets, ordered alloys and semimetals, every crystal of over 24 atoms, and those with Pr, Nd or a noble gas. Eleven electron barriers with those metals, seven of them Cr's, were then 0.77 eV off, or 0.43 without Cr on BN, which was 2.2 eV too low. Three more were stopped unfinished.", "properties": {"electron barrier": {"bar": "missed, with an error in a change of substrate of 0.63 eV, against a bar of 0.40 and 1.31 for predicting no change", "least_change_taken_as_resolved": "0.65 eV"}, "hole barrier": {"bar": "missed, with an error in a change of substrate of 0.80 eV, against a bar of 0.40 and 1.71 for predicting no change", "least_change_taken_as_resolved": "0.8 eV"}}, "failed": {"a barrier's change between two metals on one substrate": "an error of 0.44 eV, against a bar of 0.40 and 0.38 for predicting no change", "work of separation": "an error in a change of 1.04 J/m², against a bar of 0.45 and 0.54 for predicting no change"}}, "known_limit": "Against measurements of liquid metals on crystals with a gap, this method's works of separation did worse than predicting no change. They are those of ideal, clean faces, and can be many times the measured ones, above all on diamond, SiC and nitrides.", "warnings": ["Nothing tests how far the two crystals would react in time, or whether this interface could be grown. Other faces, endings or oxygen contents can give very different values."], "caution": "Some of these results are doubtful; see the notes after them.", "substrate": {"formula": "GeSe", "space_group": "Pnma", "lattice_lengths_A": [10.904, 3.785, 4.571], "face": "(100)", "cells_in_the_ending": 1, "outer_planes_before_relaxing": "GeSe, GeSe at 2.6 Å", "on_the_relaxed_bare_face": "each element's outermost atom lies at a depth of 0.0 Å for Ge and 0.2 Å for Se", "hse06_gap_eV": 1.33, "r2scan_rvv10_gap_without_spin_orbit_coupling_eV": 1.04, "spin_orbit_coupling_included": true, "bare_ionisation_energy_eV": 4.96, "bare_electron_affinity_eV": 3.63}, "film": {"formula": "Pd2B", "space_group": "Pnnm", "lattice_lengths_A": [4.702, 5.133, 3.137], "face": "(010)", "cells_in_the_ending": 1, "outer_planes_before_relaxing": "Pd, B at 0.8 Å, Pd at 1.6 Å, Pd at 2.6 Å", "on_the_relaxed_bare_face": "each element's outermost atom lies at a depth of 0.0 Å for Pd and 0.7 Å for B", "note": "The lattice lengths are the unstrained crystal's, and the bare levels the strained film's.", "bare_work_function_eV": 4.5}, "fit": "5 cells of Pd₂B(010) on 4 of GeSe(100), with [100] along [001], in 69.2 Å² and 155 atoms; the film is strained by −2.8% and −3.5% in the plane and +4.6% along its normal", "values": {"electron_barrier_eV": 0.49, "hole_barrier_eV": 0.84, "work_of_separation_J_per_m2": 1.27, "shortest_distance_across_A": 2.47, "interface_dipole_eV": 0.38}, "standard_errors": {}, "definitions": {"electron_barrier_eV": "The substrate's conduction edge less the Fermi level.", "hole_barrier_eV": "The Fermi level less the substrate's valence edge.", "work_of_separation_J_per_m2": "The energy to part the interface into two relaxed slabs, with the film still strained.", "shortest_distance_across_A": "The shortest distance between an atom of the substrate and one of the film.", "interface_dipole_eV": "How far joining raises the film's levels against the substrate's, from where a common vacuum level puts them."}, "search": ["the learned potential PET-MAD, with D3's dispersion, relaxed 32 placings, and has a work of separation of 1.40 J/m² for this one", "GeSe ends, before relaxing and in one cell of its face, in GeSe, GeSe at 2.6 Å", "Pd₂B ends, before relaxing and in one cell of its face, in Pd, B at 0.8 Å, Pd at 1.6 Å, Pd at 2.6 Å"], "other_endings": [], "bonding": "shortest distance across 2.47 Å (Pd–Ge, the film's atom first); contacts within 1.17 times their covalent radii and 0.7 Å of both atoms' shortest: Pd–Ge 7.2 per nm² at 2.47–2.63 Å, Pd–Se 5.8 per nm² at 2.56–2.76 Å", "structure": {"cell_A": [[0.0, 4.571, 0.0], [-15.142, 0.0, 0.0], [0.0, 0.0, 51.84]], "symbols": "Ge Se Se Ge Ge Se Se Ge Ge Se Se Ge Ge Se Se Ge Ge Se Se Ge Ge Se Se Ge Ge Se Se Ge Ge Se Se Ge Ge Se Se Ge Ge Se Se Ge Ge Se Se Ge Ge Se Se Ge Ge Se Se Ge Ge Se Se Ge Ge Se Se Ge Ge Se Se Ge Ge Se Se Ge Ge Se Se Ge Ge Se Se Ge Ge Se Se Ge Pd B Pd Pd B Pd Pd B Pd Pd B Pd Pd B Pd Pd B Pd Pd B Pd Pd B Pd Pd B Pd Pd B Pd Pd B Pd Pd B Pd Pd B Pd Pd B Pd Pd B Pd Pd B Pd Pd B Pd Pd B Pd Pd B Pd Pd B Pd Pd B Pd Pd B Pd Pd B Pd Pd B Pd Pd B Pd", "substrate_atoms": 80, "positions_from_the_learned_potential_A": [[-8.52, 2.82, 6.5], [-10.41, 4.54, 6.71], [-8.52, 2.26, 8.97], [-10.41, 0.55, 9.19], [-8.52, 4.04, 12.02], [-10.41, 2.34, 12.29], [-8.52, 0.05, 14.51], [-10.41, 1.75, 14.78], [-8.52, 2.82, 17.47], [-10.41, 4.52, 17.74], [-8.52, 2.23, 19.97], [-10.41, 0.53, 20.23], [-8.52, 4.04, 22.92], [-10.41, 2.34, 23.19], [-8.52, 0.05, 25.42], [-10.41, 1.75, 25.69], [-8.48, 2.89, 28.39], [-10.38, 4.55, 28.67], [-8.46, 2.33, 31.01], [-10.33, 0.59, 31.18], [-4.74, 2.82, 6.5], [-6.63, 4.54, 6.71], [-4.73, 2.26, 8.97], [-6.63, 0.55, 9.19], [-4.73, 4.04, 12.02], [-6.62, 2.34, 12.29], [-4.73, 0.05, 14.51], [-6.62, 1.75, 14.78], [-4.73, 2.82, 17.47], [-6.62, 4.52, 17.74], [-4.73, 2.23, 19.97], [-6.62, 0.53, 20.23], [-4.73, 4.04, 22.92], [-6.62, 2.34, 23.19], [-4.73, 0.05, 25.42], [-6.62, 1.75, 25.69], [-4.7, 2.9, 28.39], [-6.6, 0.02, 28.64], [-4.72, 2.34, 31.01], [-6.59, 0.67, 31.13], [-0.95, 2.82, 6.5], [-2.84, 4.54, 6.71], [-0.95, 2.26, 8.97], [-2.84, 0.55, 9.19], [-0.95, 4.04, 12.02], [-2.84, 2.34, 12.29], [-0.95, 0.05, 14.51], [-2.84, 1.75, 14.78], [-0.95, 2.82, 17.47], [-2.84, 4.52, 17.74], [-0.95, 2.23, 19.97], [-2.84, 0.53, 20.23], [-0.95, 4.04, 22.92], [-2.84, 2.34, 23.19], [-0.95, 0.05, 25.42], [-2.84, 1.75, 25.69], [-0.91, 2.84, 28.44], [-2.8, 4.57, 28.67], [-0.93, 2.24, 31.02], [-2.86, 0.62, 31.17], [-12.31, 2.82, 6.5], [-14.2, 4.54, 6.71], [-12.3, 2.26, 8.97], [-14.2, 0.55, 9.19], [-12.3, 4.04, 12.02], [-14.2, 2.34, 12.29], [-12.3, 0.05, 14.51], [-14.2, 1.75, 14.78], [-12.3, 2.82, 17.47], [-14.2, 4.52, 17.74], [-12.3, 2.23, 19.97], [-14.2, 0.53, 20.23], [-12.3, 4.04, 22.92], [-14.2, 2.34, 23.19], [-12.3, 0.05, 25.42], [-14.2, 1.75, 25.69], [-12.27, 2.84, 28.43], [-14.16, 4.5, 28.73], [-12.25, 2.22, 31.02], [-14.16, 0.46, 31.29], [-12.59, 1.3, 45.34], [-11.07, 0.15, 44.66], [-12.59, 3.55, 43.84], [-11.07, 1.27, 42.77], [-12.59, 2.45, 41.97], [-11.07, 3.6, 41.12], [-12.58, 1.31, 40.14], [-11.07, 0.16, 39.29], [-12.58, 3.56, 38.47], [-11.06, 1.29, 37.47], [-12.58, 2.43, 36.64], [-11.07, 3.62, 35.82], [-12.59, 1.38, 34.75], [-11.08, 0.16, 34.04], [-12.61, 3.76, 33.02], [-0.47, 1.3, 45.34], [-14.1, 0.15, 44.66], [-0.47, 3.55, 43.84], [-14.1, 1.27, 42.77], [-0.47, 2.45, 41.97], [-14.1, 3.6, 41.12], [-0.47, 1.31, 40.14], [-14.1, 0.16, 39.29], [-0.47, 3.56, 38.47], [-14.1, 1.29, 37.47], [-0.48, 2.43, 36.64], [-14.1, 3.61, 35.85], [-0.48, 1.37, 34.76], [-14.1, 0.15, 34.08], [-0.45, 3.74, 33.05], [-3.5, 1.3, 45.34], [-1.99, 0.15, 44.66], [-3.5, 3.55, 43.84], [-1.99, 1.27, 42.77], [-3.5, 2.45, 41.97], [-1.99, 3.6, 41.12], [-3.5, 1.31, 40.14], [-1.99, 0.16, 39.29], [-3.5, 3.56, 38.46], [-2.0, 1.29, 37.47], [-3.51, 2.44, 36.62], [-1.99, 3.62, 35.82], [-3.51, 1.38, 34.74], [-1.98, 0.16, 34.03], [-3.47, 3.73, 33.07], [-6.53, 1.3, 45.34], [-5.02, 0.15, 44.66], [-6.53, 3.55, 43.84], [-5.02, 1.27, 42.77], [-6.53, 2.45, 41.97], [-5.02, 3.6, 41.12], [-6.53, 1.31, 40.14], [-5.01, 0.16, 39.29], [-6.53, 3.57, 38.46], [-5.02, 1.29, 37.45], [-6.53, 2.45, 36.61], [-5.02, 3.62, 35.77], [-6.53, 1.39, 34.73], [-5.02, 0.18, 34.0], [-6.54, 3.73, 33.07], [-9.56, 1.3, 45.34], [-8.04, 0.15, 44.66], [-9.56, 3.55, 43.84], [-8.04, 1.27, 42.77], [-9.56, 2.45, 41.97], [-8.04, 3.6, 41.12], [-9.56, 1.31, 40.14], [-8.04, 0.16, 39.29], [-9.55, 3.56, 38.46], [-8.04, 1.29, 37.46], [-9.55, 2.44, 36.62], [-8.04, 3.62, 35.78], [-9.56, 1.38, 34.75], [-8.05, 0.17, 34.0], [-9.61, 3.72, 33.07]], "relaxed_positions_A": [[-8.52, 2.82, 6.5], [-10.41, 4.54, 6.71], [-8.52, 2.26, 8.97], [-10.41, 0.55, 9.19], [-8.52, 4.04, 12.02], [-10.41, 2.34, 12.29], [-8.52, 0.05, 14.51], [-10.41, 1.75, 14.78], [-8.52, 2.82, 17.47], [-10.41, 4.52, 17.74], [-8.52, 2.23, 19.97], [-10.41, 0.53, 20.23], [-8.52, 4.04, 22.92], [-10.41, 2.34, 23.19], [-8.52, 0.05, 25.42], [-10.41, 1.75, 25.69], [-8.49, 2.92, 28.43], [-10.39, 4.59, 28.61], [-8.47, 2.34, 31.02], [-10.34, 0.56, 31.15], [-4.74, 2.82, 6.5], [-6.63, 4.54, 6.71], [-4.73, 2.26, 8.97], [-6.63, 0.55, 9.19], [-4.73, 4.04, 12.02], [-6.62, 2.34, 12.29], [-4.73, 0.05, 14.51], [-6.62, 1.75, 14.78], [-4.73, 2.82, 17.47], [-6.62, 4.52, 17.74], [-4.73, 2.23, 19.97], [-6.62, 0.53, 20.23], [-4.73, 4.04, 22.92], [-6.62, 2.34, 23.19], [-4.73, 0.05, 25.42], [-6.62, 1.75, 25.69], [-4.72, 2.93, 28.43], [-6.6, 0.07, 28.57], [-4.73, 2.35, 31.02], [-6.6, 0.62, 31.09], [-0.95, 2.82, 6.5], [-2.84, 4.54, 6.71], [-0.95, 2.26, 8.97], [-2.84, 0.55, 9.19], [-0.95, 4.04, 12.02], [-2.84, 2.34, 12.29], [-0.95, 0.05, 14.51], [-2.84, 1.75, 14.78], [-0.95, 2.82, 17.47], [-2.84, 4.52, 17.74], [-0.95, 2.23, 19.97], [-2.84, 0.53, 20.23], [-0.95, 4.04, 22.92], [-2.84, 2.34, 23.19], [-0.95, 0.05, 25.42], [-2.84, 1.75, 25.69], [-0.93, 2.86, 28.46], [-2.82, 4.6, 28.6], [-0.95, 2.25, 31.01], [-2.86, 0.58, 31.13], [-12.31, 2.82, 6.5], [-14.2, 4.54, 6.71], [-12.3, 2.26, 8.97], [-14.2, 0.55, 9.19], [-12.3, 4.04, 12.02], [-14.2, 2.34, 12.29], [-12.3, 0.05, 14.51], [-14.2, 1.75, 14.78], [-12.3, 2.82, 17.47], [-14.2, 4.52, 17.74], [-12.3, 2.23, 19.97], [-14.2, 0.53, 20.23], [-12.3, 4.04, 22.92], [-14.2, 2.34, 23.19], [-12.3, 0.05, 25.42], [-14.2, 1.75, 25.69], [-12.28, 2.85, 28.44], [-14.17, 4.51, 28.74], [-12.25, 2.24, 31.0], [-14.16, 0.45, 31.33], [-12.59, 1.32, 45.35], [-11.08, 0.17, 44.67], [-12.59, 3.57, 43.85], [-11.08, 1.29, 42.78], [-12.59, 2.47, 41.98], [-11.08, 3.62, 41.13], [-12.59, 1.33, 40.15], [-11.07, 0.18, 39.3], [-12.59, 3.59, 38.46], [-11.08, 1.3, 37.47], [-12.58, 2.47, 36.65], [-11.07, 3.62, 35.77], [-12.58, 1.38, 34.77], [-11.09, 0.2, 34.0], [-12.62, 3.75, 33.03], [-0.48, 1.32, 45.35], [-14.1, 0.17, 44.67], [-0.48, 3.57, 43.85], [-14.1, 1.29, 42.78], [-0.48, 2.47, 41.98], [-14.1, 3.62, 41.13], [-0.48, 1.33, 40.15], [-14.1, 0.18, 39.3], [-0.48, 3.59, 38.46], [-14.1, 1.31, 37.47], [-0.48, 2.47, 36.65], [-14.1, 3.62, 35.79], [-0.48, 1.37, 34.78], [-14.1, 0.21, 34.04], [-0.44, 3.72, 33.06], [-3.51, 1.32, 45.35], [-1.99, 0.17, 44.67], [-3.51, 3.57, 43.85], [-1.99, 1.29, 42.78], [-3.51, 2.47, 41.98], [-1.99, 3.62, 41.13], [-3.5, 1.33, 40.15], [-1.99, 0.18, 39.3], [-3.51, 3.59, 38.46], [-1.99, 1.3, 37.47], [-3.5, 2.46, 36.65], [-2.0, 3.61, 35.76], [-3.51, 1.34, 34.79], [-1.98, 0.19, 34.0], [-3.47, 3.71, 33.06], [-6.53, 1.32, 45.35], [-5.02, 0.17, 44.67], [-6.53, 3.57, 43.85], [-5.02, 1.29, 42.78], [-6.53, 2.47, 41.98], [-5.02, 3.62, 41.13], [-6.53, 1.33, 40.15], [-5.02, 0.18, 39.3], [-6.53, 3.59, 38.47], [-5.02, 1.29, 37.46], [-6.53, 2.46, 36.66], [-5.02, 3.59, 35.75], [-6.53, 1.33, 34.8], [-5.01, 0.18, 33.99], [-6.54, 3.71, 33.07], [-9.56, 1.32, 45.35], [-8.05, 0.17, 44.67], [-9.56, 3.57, 43.85], [-8.05, 1.29, 42.78], [-9.56, 2.47, 41.98], [-8.05, 3.62, 41.13], [-9.56, 1.33, 40.15], [-8.05, 0.18, 39.3], [-9.56, 3.59, 38.46], [-8.05, 1.29, 37.46], [-9.56, 2.47, 36.65], [-8.04, 3.59, 35.75], [-9.55, 1.34, 34.79], [-8.05, 0.18, 33.99], [-9.6, 3.71, 33.07]], "largest_force_eV_per_A": 0.021}, "notes_on_the_results": {"warnings": ["The calculated cell of GeSe differs in shape from its measured one by over 5%, so the fit and the strains may not be the real crystal's."]}, "run_times": ["structure search with the learned potential PET-MAD and D3 (155 atoms): 248 s on 16 vCPUs (AMD EPYC).", "r²SCAN+rVV10 potentials and edges of a bulk crystal in our DFT code (8 atoms): 7 s on 16 vCPUs (AMD EPYC).", "HSE06 band edges of a bulk crystal in our DFT code (8 atoms): 10 s on 16 vCPUs (AMD EPYC).", "r²SCAN+rVV10 relaxation of a slab in our DFT code, 3 runs (75 to 155 atoms): 180 to 1,135 s each on 16 vCPUs (AMD EPYC, Intel Xeon).", "r²SCAN+rVV10 single point of a slab in our DFT code, 3 runs (75 to 155 atoms): 113 to 928 s each on 16 vCPUs (Intel Xeon)."]}